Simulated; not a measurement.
{"formula": "CaAl3", "space_group": "R-3m", "property": "electric field gradients and quadrupole couplings", "method": {"name": "r²SCAN", "program": "dft", "known_error": "In our tests on 74 crystals, 83 quadrupole couplings of various elements lay typically 10% from the measured ones, and within 25% four times in five, though small ones can be far off."}, "notes": ["The gradients are for atoms at rest. Vzz is the tensor's principal value of largest size. A coupling is the size of eQVzz/h, for the isotope's tabulated quadrupole moment Q (Stone, IAEA, INDC(NDS)-0833, 2021). A site's number counts its element's sites in the structure's order."], "caution": "Some of these results are doubtful; see the notes after them.", "structure": {"cell": {"a": 5.633, "c": 26.619}, "sites": [["Ca", "3a", 0, 0, 0], ["Ca", "6c", 0, 0, 0.1423], ["Al", "3b", 0, 0, 0.5], ["Al", "6c", 0, 0, 0.3352], ["Al", "18h", 0.1637, 0.8363, 0.2511]], "relaxed_in": "r²SCAN", "starting_structure": "a calculated one from the Alexandria database"}, "values": {"sites": {"Ca1": {"Vzz_1e21_V_per_m2": 0.79, "asymmetry": 0.0, "isotope": "43Ca", "quadrupole_coupling_size_MHz": 0.781, "highest_NQR_line_MHz": 0.167}, "Ca2": {"Vzz_1e21_V_per_m2": 0.28, "asymmetry": 0.0, "isotope": "43Ca", "quadrupole_coupling_size_MHz": 0.273, "highest_NQR_line_MHz": 0.058}, "Al1": {"Vzz_1e21_V_per_m2": 0.88, "asymmetry": 0.0, "Vzz_axis": "along c", "isotope": "27Al", "quadrupole_coupling_size_MHz": 3.12, "highest_NQR_line_MHz": 0.936}, "Al2": {"Vzz_1e21_V_per_m2": -1.47, "asymmetry": 0.0, "Vzz_axis": "along c", "isotope": "27Al", "quadrupole_coupling_size_MHz": 5.22, "highest_NQR_line_MHz": 1.57}, "Al3": {"Vzz_1e21_V_per_m2": 0.39, "asymmetry": 0.51, "Vzz_axis": "at 80° to its shortest bond (to Al)", "isotope": "27Al", "quadrupole_coupling_size_MHz": 1.38, "highest_NQR_line_MHz": 0.397}}}, "ground_state": {"method": "r²SCAN", "program": "dft", "energy_above_hull_meV_per_atom": 8, "magnetic_order": "none"}, "notes_on_the_results": {"notes": ["By Löwdin's projections, Al1's p orbital along the axis of Vzz holds 0.68 electrons, and the two across it 0.84 each on average; Al2's p orbital along the axis of Vzz holds 0.71 electrons, and the two across it 0.71 each on average; Al3's p orbital along the axis of Vzz holds 0.67 electrons, and the two across it 0.80 each on average. These counts move charge from anions to cations, so they compare only between sites with like neighbours, and to about 0.03 electron. In our tests an imbalance of under 0.2 electron followed the gradient poorly.", "At Ca1 and Ca2, a coarser mesh of k-points may change the gradient by up to a quarter, or by 0.04 × 10²¹ V/m² where it is small."]}, "run_times": {"this_property": ["r²SCAN single point with electric field gradients (12 atoms, 864 k-points): 5 s on 16 vCPUs (AMD EPYC).", "r²SCAN single point with electric field gradients (12 atoms, 392 k-points): 11 s on 4 vCPUs (AMD EPYC).", "r²SCAN single point (12 atoms, 392 k-points): 12 s on 4 vCPUs (AMD EPYC).", "Together these used 2.9 vCPU-minutes."]}}